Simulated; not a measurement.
{"formula": "RhIn2Sn", "space_group": "Cmcm", "property": "optical response and colour of a metal", "method": {"name": "r²SCAN", "program": "dft", "known_error": "In our tests on 21 metals, its reflectance near 633 nm missed the measured one by 4 percentage points in the median, but by 19 to 28 in copper, TiN and AuAl₂, and in an earlier test by 38 in VN."}, "notes": ["The spectrum is that of independent particles, without local fields or spin–orbit coupling. The free electrons' damping isn't calculated, but taken as 0.1 eV. The transitions between bands are smeared by 0.1 eV, and their lifetimes, which would smooth peaks and dips, are left out.", "A reflectance is a flat surface's at normal incidence, and the colour is that of its mirror reflection in daylight. They and ε are means over polarisations. The film is free-standing and has that mean ε, and the sunlight is AM1.5G. The sphere is far smaller than the wavelength, and a value for a range is a mean over photon energy.", "The lowest plasmon is taken as the first energy at which ε₁ rises through zero with an ε₂ under 2, or under 5 if that zero is sharp. The strongest peak of energy loss can lie far higher. Over 8 eV ε₁ often grazes zero, so the plasmon can be many eV wide, and another zero could have counted. Its energy hasn't been tested against measurement.", "The remaining notes are on the crystal's structure and ground state.", "r²SCAN puts grey tin, the reference for Sn, about 0.1 eV per atom too far below white tin, the metal (against the real difference in Mehl et al., arXiv:2010.07168). So a metal's formation energy can be about 0.1 eV too high for each Sn atom, as our fit to measured intermetallics also finds, with a wide scatter. That changes its energy above the hull only where elemental Sn is a competing phase."], "structure": {"cell": {"a": 3.959, "b": 9.483, "c": 8.964}, "sites": [["Rh", "4c", 0, 0.2215, 0.25], ["In", "8f", 0, 0.3579, 0.5483], ["Sn", "4c", 0, 0.9293, 0.25]], "relaxed_in": "r²SCAN", "starting_structure": "a calculated one from the Alexandria database"}, "values": {"unscreened_plasma_energy_of_free_electrons_eV": 4.44, "least_unscreened_plasma_energy_over_polarisations_eV": 4.1, "polarisation_of_plasmon_and_onset": "along a", "lowest_plasmon_eV": 13.24, "interband_onset_eV": null, "reflectance_percent": {"450 nm": 58, "550 nm": 62, "633 nm": 60, "650 nm": 60}, "permittivity_at_633_nm": {"ε1": -2.5, "ε2": 26}, "interband_ε2": {"0.5 eV": 45, "0.75 eV": 53, "1 eV": 55, "1.25 eV": 42, "1.5 eV": 36, "2 eV": 26, "3 eV": 16, "5 eV": 7.4}, "plasmonic_quality_−ε1/ε2_at_633_nm": 0.1, "colour_CIELAB": {"L*": 82, "a*": -2, "b*": 2, "C*": 3}, "sunlight_absorbed_by_an_opaque_piece_percent": 37, "daylight_through_a_10_nm_film_percent": 17, "width_of_hyperbolic_range_eV": 0.0, "absorption_of_a_small_sphere_in_water_um2_per_um3": {"400 to 700 nm": 12, "700 to 1350 nm": 3.7}, "mean_interband_ε2_from_800_to_2500_nm": 48}, "ground_state": {"method": "r²SCAN", "program": "dft", "energy_above_hull_meV_per_atom": 118, "magnetic_order": "none"}, "notes_on_the_results": {"notes": ["The free electrons' plasma energy is 4.44 eV (5.0 along a, 4.1 along b and 4.1 along c). The plasmon is given for light polarised along a, where the crystal conducts best. That polarisation's ε₁ first rises through zero at 0.70 eV, but with an ε₂ of 62 that is too damped to count as a plasmon. The lowest zero that is sharp, or has little loss, is the plasmon at 13.24 eV.", "Up to 8 eV, the mean ε₂ of the transitions between bands has a local peak of 61 at 0.9 eV. For light polarised along a, the ε₂ of the transitions between bands is already over 1 at 0.3 eV, the lowest energy that is looked at, so no onset is given. A clear window, in which it stays under 1 just above the plasmon, is looked for only where the plasmon lies under 5 eV.", "At 633 nm, by axis, ε is −8.6 + 29i along a, 0.89 + 27i along b and 0.16 + 23i along c. Depending on the polarisation, it reflects 65% along a, 58% along b and 56% along c, a contrast of 9 points.", "The absorption of a small sphere of it in water has no strong, clear peak between 0.5 and 5 eV, but rises to 65 μm² per μm³ by 5 eV. The sphere's plasmon needs ε₁ near −3.5 and a small ε₂.", "From 1.93 eV to 2.74 eV, ε₁ is negative for one polarisation and positive for another, and that is the widest of several such stretches. But to count as hyperbolic it has to be larger in size than ε₂ in both, and no such range is 0.05 eV wide. Within that stretch it comes nearest at 2.52 eV, where ε is −7.7 + 17i along a, −8.1 + 20i along b and 2.6 + 21i along c."]}, "run_times": {"this_property": ["r²SCAN single point with independent-particle optics (8 atoms, 384 k-points, 192-point k-mesh for the optics, 117 bands, k·p interpolation between the k-points): 1.9 min on 4 vCPUs (Intel Xeon)."]}}